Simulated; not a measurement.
{"formula": "Fe5Co3", "space_group": "Immm", "property": "plasma frequency and Fermi velocity", "method": {"name": "r²SCAN", "program": "The DFT code and BoltzTraP2 26.3.1", "known_error": "In our tests on 28 metals, its plasma frequencies missed the measured ones by 13% in the median and were mostly too high, most of all in the magnets Fe and FeSn, at 1.7 and 2.6 times the measured."}, "notes": ["BoltzTraP2 interpolated the bands from 6733 irreducible k-points. The sums over the Fermi surface are at 300 K, without spin–orbit coupling. The plasma frequency is Drude's, unscreened. All electrons are taken to have one mean free path λ, which isn't calculated. Correlations that make electrons heavier are left out.", "These are the figures of the magnetic order that is given, and can change much with that order.", "The remaining notes are on the crystal's structure and ground state.", "r²SCAN puts the magnetic metals Cr, Fe and Co too low in energy beside many of their compounds, so one that has been made can seem unstable, most of all where that element is among its competing phases.", "r²SCAN can give a metal moments that are too large, or that the real one lacks, and can choose the wrong order."], "structure": {"cell": {"a": 2.834, "b": 4.012, "c": 16.151}, "sites": [["Fe", "2a", 0, 0, 0], ["Fe", "4i", 0, 0, 0.2478], ["Fe", "4j", 0.5, 0, 0.3759], ["Co", "2c", 0.5, 0.5, 0], ["Co", "4j", 0.5, 0, 0.1241]], "relaxed_in": "r²SCAN", "starting_structure": "a calculated one from the Alexandria database"}, "values": {"plasma_frequency_eV": 6.15, "rms_fermi_velocity_1e5_m_per_s": 7.18, "resistivity_times_mean_free_path_1e-16_ohm_m2": 11.8, "lowest_plasma_frequency_eV": 5.98, "highest_plasma_frequency_eV": 6.34, "resistivity_times_mean_free_path_along_best_axis_1e-16_ohm_m2": 10.9, "resistivity_times_mean_free_path_along_worst_axis_1e-16_ohm_m2": 13.1, "spin_polarisation_of_current_percent": 84}, "ground_state": {"method": "r²SCAN", "program": "dft", "energy_above_hull_meV_per_atom": 1, "magnetic_order": "ferromagnetic"}, "notes_on_the_results": {"notes": ["The plasma frequency is 6.34 eV along b, 6.12 along a and 5.98 along c, with a root mean square of 6.15.", "The resistivity times λ is 10.9 × 10⁻¹⁶ Ω m² along b, 11.8 along a and 13.1 along c, with a harmonic mean of 11.8.", "The mean plasma frequency is 5.89 eV for the majority spin and 1.76 eV for the minority spin, which add in squares. In these sums the two spins have 0.13 and 0.19 states per eV and atom, with root-mean-square velocities of 10.8 and 2.67 × 10⁵ m/s. With one relaxation time, the current's spin polarisation is 84%, in favour of the majority spin."]}, "run_times": {"this_property": ["r²SCAN single point with band energies, 31 runs (8 atoms, 960 k-points, spin-polarised): from 16 s (bands at 421 k-points) to 72 s (bands at 409 k-points) on 16 vCPUs (Intel Xeon), summing to 17 min.", "BoltzTraP2, band interpolation and Boltzmann transport, 4 runs (8 atoms, 16 bands): from 30 s (346 irreducible k-points) to 58 s (2,452 irreducible k-points) on 4 vCPUs, summing to 2.6 min.", "BoltzTraP2, band interpolation and Boltzmann transport (8 atoms, 16 bands, 6,733 irreducible k-points): 2.9 min on 32 vCPUs (Intel Xeon).", "Together these used 6.4 vCPU-hours."]}}